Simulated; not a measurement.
{"formula": "BaGa2GeSe6", "space_group": "P1", "property": "piezoelectric response", "method": {"name": "r²SCAN+rVV10, from the Berry phases and stresses of strained cells, the Born charges and the vibrations at Γ, at 0 K, with the response to a field in r²SCAN", "program": "dft", "known_error": "In our tests of r²SCAN on three crystals like wurtzite, d₃₃ was 2 to 20% from the measured one, and a soft crystal's coefficients, or those whose electrons' and atoms' parts largely cancel, can be much further off."}, "notes": ["The coefficients are the independent ones of one domain, in Voigt's notation, with x along a and y in the plane of a and b. e is for a held strain, and d for a free crystal. Both change sign in the inverted crystal.", "The remaining notes are on the crystal's structure and ground state.", "The gap in r²SCAN+rVV10 is typically 20 to 30% too narrow, by our tests."], "structure": {"cell": {"a": 6.482, "b": 6.543, "c": 6.621, "alpha": 99.33, "beta": 102.23, "gamma": 99.08}, "sites": [["Ba", "1a", 0, 0, 0], ["Ga", "1a", 0.5412, 0.394, 0.8313], ["Ga", "1a", 0.806, 0.5329, 0.4162], ["Ge", "1a", 0.389, 0.8206, 0.5576], ["Se", "1a", 0.1259, 0.5893, 0.2783], ["Se", "1a", 0.2496, 0.1347, 0.5843], ["Se", "1a", 0.4455, 0.7372, 0.8956], ["Se", "1a", 0.5755, 0.2554, 0.1467], ["Se", "1a", 0.7219, 0.881, 0.4672], ["Se", "1a", 0.8866, 0.4474, 0.7573]], "relaxed_in": "r²SCAN+rVV10", "starting_structure": "a calculated one from the Materials Project"}, "values": {"largest_longitudinal_e_C_per_m2": 0.76, "largest_longitudinal_d_pC_per_N": 17.6, "largest_shear_d_pC_per_N": 38.2, "size_of_hydrostatic_d_pC_per_N": 6.1, "largest_longitudinal_g_mV_m_per_N": 139, "largest_thickness_coupling_k2_percent": 6.4, "largest_shear_thickness_coupling_k2_percent": 7.4, "largest_clamped_film_e31f_C_per_m2": 0.45, "largest_harvesting_figure_GPa": 1.6, "e_C_per_m2": {"e11": -0.09, "e12": -0.02, "e13": 0.01, "e14": -0.17, "e15": -0.29, "e16": -0.04, "e21": -0.01, "e22": -0.31, "e23": -0.14, "e24": -0.09, "e25": -0.19, "e26": -0.11, "e31": -0.07, "e32": -0.04, "e33": -0.43, "e34": -0.25, "e35": -0.06, "e36": -0.15}, "d_pC_per_N": {"d11": -3.5, "d12": 1.8, "d13": 2.8, "d14": -2.0, "d15": -35.0, "d16": 5.8, "d21": 1.7, "d22": -6.3, "d23": 1.3, "d24": -0.2, "d25": -16.3, "d26": -8.0, "d31": 2.2, "d32": 1.2, "d33": -8.4, "d34": -16.1, "d35": 7.3, "d36": -7.5}}, "ground_state": {"method": "r²SCAN+rVV10", "program": "dft", "energy_above_hull_meV_per_atom": 0, "magnetic_order": "none"}, "notes_on_the_results": {"notes": ["Elastic constants, with the atoms free and no field: C₁₁ = 69.3, C₁₂ = 19.4, C₁₃ = 12.4, C₂₂ = 64.6, C₂₃ = 21.1, C₃₃ = 67.7, C₄₄ = 19.0, C₅₅ = 9.4 and C₆₆ = 16.5 GPa, among others.", "The longitudinal e is largest in size along (x, y, z) = (0.45, 0.53, 0.72), at −0.76 C/m². Of that, +0.37 comes from the electrons with the atoms held, and −1.13 from the atoms' shifts.", "A plate's most nearly longitudinal thickness vibration has a coupling k² of up to 6.4%, with the plate's normal along (x, y, z) = (0.48, 0.48, 0.73). Along it, the static permittivity with the cell held is 14.4, and the stiffness against stretching is 66 GPa. A shear thickness vibration's k² is up to 7.4%, with the normal along (x, y, z) = (−0.99, 0.00, 0.14). Its motion is along (x, y, z) = (0.09, −0.30, 0.95), with an e of 0.28 C/m² in size and a stiffness at zero field of 8.0 GPa. The static permittivity along that normal is 13.9.", "In a film that its substrate holds in the plane, the transverse coefficient e₃₁,f, which is the charge on its faces for a stretch in the plane, is up to 0.45 C/m² in size, with the film's normal along (x, y, z) = (0.96, 0.00, 0.26). With that normal, e₃₁,f is +0.45 C/m² for a stretch along (x, y, z) = (−0.24, −0.44, 0.87), against +0.02 for one across that. Of the +0.45, −0.33 comes from the electrons with the atoms held, and +0.78 from the atoms' shifts. The harvesting figure e₃₁,f²/ε is up to 1.6 GPa, with the normal along (x, y, z) = (0.97, −0.05, 0.25), where the film's relative permittivity is 14.6.", "In size, the largest longitudinal d is 17.6 pC/N, along (x, y, z) = (−0.69, −0.13, 0.72). The largest voltage coefficient g of a plate with electrodes on its faces, which is d over the free crystal's permittivity, both along its normal, is 139 mV m/N, along (x, y, z) = (−0.67, −0.13, 0.73). The largest shear coefficient of any cut is 38.2 pC/N in size, with the field along (x, y, z) = (0.98, 0.19, −0.09), and the shear in a plane that contains the field. The hydrostatic coefficient, which is the polarisation that an equal pressure on all sides gives, is 6.1 pC/N in size."]}, "run_times": {"this_property": ["r²SCAN+rVV10 finite-difference Γ-point phonons with their ground state (10 atoms, 60 k-points): 2.5 min on 16 vCPUs (AMD EPYC).", "r²SCAN DFPT permittivity and Born charges with their ground state (10 atoms, 60 k-points, further k-points of its own for the field's response): 47 s on 16 vCPUs (AMD EPYC).", "r²SCAN+rVV10 single point with Berry-phase polarisation, 13 runs (10 atoms, 4×4×4 k-mesh): 25 to 28 s each on 4 vCPUs (AMD EPYC), summing to 5.7 min.", "Together these used 76 vCPU-minutes."]}}